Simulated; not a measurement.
{"formula": "Sr2HfO4", "space_group": "I4/mmm", "property": "point defect", "of": {"defect": "F on O's site", "site": ["O", "4e", 0, 0, 0.1643]}, "method": {"name": "r²SCAN supercell at one k-point, searched from several starting structures in PBEsol, relaxed in VASP, given its energies by single points in our DFT code, corrected for its size, and set against HSE06's band edges", "program": "VASP 6.6.1 for the supercells' structures, with our DFT code for their energies, our DFT code for the band edges and the permittivity, and pydefect 0.10.1 for the correction", "known_error": "Twenty donors' levels were 0.15 eV from measured ones on average, but the seven deeper than 0.1 eV were 0.4 off and the worst 1.4; formation energies were 0.5 eV off for Schottky and Frenkel pairs, nearly all in halides, and a like calculation of neutral oxygen vacancies was 0.8 eV off. All those tests but the oxygen vacancies' had VASP's energies for the supercells, and not our DFT code's. The cells weren't relaxed again in our DFT code, which would usually change the energies only slightly. A capture's relaxation and emission peak are more sensitive to that."}, "notes": ["Charges from +1 to −1 were calculated, in a supercell of 63 atoms whose images lie 10.8 Å apart. There, at one mean-value k-point, away from Γ, VASP relaxed eleven defect structures with PBEsol, and then, with r²SCAN, the best at each charge that the defect held. A relaxation stops, often at its first step in the second functional, once it is predicted to gain under 4 meV more in the first or 8 meV in the second, and that gain is counted. One that runs out of steps may have up to 50 meV left. The size correction (after Kumagai and Oba) uses a static permittivity of 16 to 92 by axis. Of two sites it is on the one that is lowest at a charge of +1, by 0.85 eV in PBEsol. Its other charges were started only there, and on another site its levels may differ.", "The remaining notes are on the crystal's structure and ground state.", "The gap in r²SCAN is typically 20 to 30% too narrow, by our tests."], "caution": "Some of these results are doubtful; see the notes after them.", "values": {"host_band_gap_eV": 5.27, "stable_charges": [1, -1], "transition_levels": [{"charges": "+1/-1", "above_valence_band_eV": 4.65, "below_conduction_band_eV": 0.61}], "formation_energy_with_fermi_level_at_valence_band_top_eV": {"+1": -3.9, "0": 0.94, "-1": 5.41}, "formation_energy_with_fermi_level_in_mid_gap_eV": -1.27, "growth_for_these_energies": {"favours_the_defect": "most", "chemical_potentials_from_elements_at_0_K_eV": {"F": -6.36, "O": -5.95}, "in_equilibrium_with": ["the phases into which the crystal would decompose, in its place", "elemental Sr", "solid SrO from the Materials Project", "solid SrF₂ from the Materials Project"]}, "capture_of_a_carrier": {"charge_before": -1, "captures": "hole", "zero_phonon_line_eV": 4.46, "relaxation_energy_eV": 1.04, "mean_phonon_energy_meV": 42, "huang_rhys_factor": null, "classical_barrier_to_nonradiative_capture_eV": null, "emission_peak_if_radiative_eV": 3.43, "emission_width_at_300_K_eV": 0.6}}, "structure": {"cell": {"a": 4.09, "c": 12.745}, "sites": [["Sr", "4e", 0, 0, 0.3526], ["Hf", "2a", 0, 0, 0], ["O", "4c", 0, 0.5, 0], ["O", "4e", 0, 0, 0.1643]], "relaxed_in": "r²SCAN", "starting_structure": "a calculated one from the Materials Project"}, "ground_state": {"method": "r²SCAN", "program": "our DFT code", "energy_above_hull_meV_per_atom": 25, "magnetic_order": "none"}, "notes_on_the_results": {"notes": ["The perfect crystal gains by a distortion that a defect or a carrier set off in another calculation, so it is probably unstable at 0 K, and these numbers are for the undistorted form.", "Aligned by the mean electrostatic potential, HSE06's valence-band top lies 0.69 eV below r²SCAN's, and its conduction-band bottom 0.33 eV above r²SCAN's, whose gap is 4.25 eV with the supercell's settings. These values leave out spin–orbit coupling, which hardly changes the ground state's gap. Unless it is said below, a deep level stays put while those edges move, so its depth changes by that edge's shift.", "The formation energies and levels are from single points in our DFT code with r²SCAN, at the same k-point, on the structures that VASP relaxed: the perfect cell's and the defect's at charges of +1, 0 and −1. The elements' energies are our DFT code's too, as the chemical potentials are. The structures, the spins, the orbitals that decide which states count and the relaxation that follows a capture are VASP's. So are r²SCAN's own gap and band edges above, and the energy by which the perfect crystal traps a carrier, which therefore compares only roughly with the energies here.", "The level (+1/−1) takes more than one electron at once (negative U), and there the charge 0 lies 0.19 eV higher.", "At a charge of +1, it has 1 Hf at 2.25 Å and 1 Sr at 2.39 Å, where O had 1 Hf at 2.09 Å and 1 Sr at 2.40 Å. At a charge of −1, it has 4 Sr at 2.41 to 2.45 Å and 4 O at 2.78 to 2.90 Å, where O had 1 Hf at 2.09 Å, 1 Sr at 2.40 Å and 1 O at 2.93 Å (of which 1 Hf is now 3.76 Å away), and lies 2.3 Å off the site.", "These energies put the crystal 25 meV per atom above its competing phases of other formulas, which is within the functional's error, so it is taken as level with them, which narrows the chemical potentials' range or fixes them.", "At a charge of −1 the defect can capture a hole from the valence-band top, which frees 4.46 eV. The atoms then move, by 3.5 amu^½ Å in mass-weighted distance, and give 1.04 eV to phonons, so the emission peaks at 3.43 eV. Of that relaxation, 0.48 eV is the correction for the cell's size, mostly for the ions' polarisation beyond it. The motion and its forces are only those within the cell. By the forces that set off that motion, the phonons' mean energy is 42 meV. That makes the band 0.49 eV wide at half its height in the cold, and 0.60 eV at 300 K. The classical barrier to capture and the Huang–Rhys factor are too sensitive to the small forces that were left on the initial structure to be given. Any error in HSE06's gap passes into these energies. This capture is at the level (0/−1), 4.46 eV above the valence-band top and 0.80 eV below the conduction-band bottom. That isn't among the levels above, since the state at a charge of 0 misses being stable by 0.19 eV where it comes nearest. In that state, with one unpaired electron and 55% of the atoms' spin on one Hf and three Sr, it has 4 Sr at 2.38 to 2.55 Å and 4 O at 2.81 to 2.88 Å, where O had 1 Hf at 2.09 Å, 1 Sr at 2.40 Å and 1 O at 2.93 Å (of which 1 Hf is now 3.57 Å away), and lies 2.1 Å off the site. Stiff modes rule the phonons' mean energy, so a Huang–Rhys factor made from it would be a lower bound. The hole is taken from its band's edge, though by this method it first traps itself in this crystal, by 0.80 eV, which would lower the zero-phonon line by as much. In our tests in GaN, this method's emission peaks were 0.15 to 0.9 eV too low.", "F₂ and O₂ are taken as no richer than at 1000 K and 1 bar, and all else is at 0 K. With the Fermi level less than 3.90 eV above the valence-band top its energy is below zero, so it would form until it had pushed the Fermi level back.", "At a charge of −1 it has moved so far that it is really an interstitial beside a vacancy. Only the nearest neighbours are listed, so longer bonds may be left out. HSE06 often makes so wide a gap too narrow, by a few tenths of an eV or, in the widest, by over 2 eV, so levels may lie further from one edge or both than is given, and one just inside the true gap may be missed. The edges' error also passes into the formation energies of charged states, and of those with a shallow or localised carrier.", "The remaining notes are on the crystal's structure and ground state.", "Another structure of this formula, one from the Materials Project in space group P4_2/ncm, lies 13 meV per atom below the crystal."]}, "run_times": {"this_property": ["Our DFT code, r²SCAN single point (7 atoms, 100 k-points): 8 s on 4 vCPUs (AMD EPYC).", "Our DFT code, HSE06 single point with band energies (7 atoms, 75 k-points, bands at 3 k-points): 24 s on 16 vCPUs (AMD EPYC).", "Our DFT code, r²SCAN single point with band energies (7 atoms, 243 k-points, bands at 4 k-points): 8 s on 4 vCPUs (AMD EPYC).", "Our DFT code, r²SCAN DFPT Γ-point phonons, permittivity and Born charges with their ground state (7 atoms, 100 k-points, further k-points of its own for the field's response): 38 s on 4 vCPUs (AMD EPYC).", "pydefect, finite-size charge corrections, 12 runs: 2 to 3 s each on 4 vCPUs, summing to 31 s.", "Our DFT code, r²SCAN single point, 4 runs (63 atoms, 1 k-point): from 17 s to 54 s (spin-polarised) on 4 vCPUs (Intel Xeon), summing to 2.0 min.", "Its runs, timed or not, include those on the perfect crystal, and any on an element, but not those behind its hull of competing phases."]}}